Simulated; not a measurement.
{"formula": "Zr2Cu2SnSiAs2", "space_group": "P-4m2", "property": "orbital make-up of the electronic states", "method": {"name": "r²SCAN, with Löwdin's projections of the states", "program": "our DFT code", "known_error": "In our tests on 61 crystals, our DFT code and VASP agreed within 0.05 eV on a centre and 1 point on a share nine times in ten, but another choice of orbitals often changes a share by 10 to 60% of itself, and typically moves a centre by 0.1 eV, or by 0.3 for an early metal's d and 0.7 for a metal's p."}, "notes": ["Our DFT code projects the states on free atoms' orbitals, made orthogonal by Löwdin's method, and our own script averages over energy, so counts and shares are approximate.", "A shell's centre is the mean energy of the middle 80% of its filled states, over all its element's atoms, and its marks are the means around their 10% and 90% points. Its count includes its share of the bonds, so a formally empty shell has one too.", "Energies are from the Fermi level, and states are counted down to −12 eV, or −17 for Zr 4d, Sn 5s, Sn 5p, Si 3p, As 4s and As 4p. A shell may have gaps between its marks, so its centre is a mean and needn't be a level. Weight in a distant band can pull a mark far out, and the centre too.", "Densities of states are of both spins, and are converged to about 5%, except beside narrow peaks and in dips. Those at the Fermi level are averaged over about 0.1 eV, so beside a steep edge they take in its tail.", "The rest of the states lies in shells that aren't named, such as most elements' outer s, or in no orbital, as between the atoms. Most metals' empty p shells aren't projected on, so their neighbours' counts and shares take in part of that weight.", "These states are calculated without spin–orbit coupling, which would split Sn 5p.", "The remaining notes are on the crystal's structure and ground state.", "r²SCAN puts grey tin, the reference for Sn, about 0.1 eV per atom too far below white tin, the metal (against the real difference in Mehl et al., arXiv:2010.07168). So a metal's formation energy can be about 0.1 eV too high for each Sn atom, as our fit to measured intermetallics also finds, with a wide scatter. That changes its energy above the hull only where elemental Sn is a competing phase."], "values": {"filled_shells": {"Zr 4d": {"electrons_per_atom": 3.2, "centre_eV": -3.01, "lower_mark_eV": -7.7, "upper_mark_eV": -1.0}, "Cu 3d": {"electrons_per_atom": 9.7, "centre_eV": -3.75, "lower_mark_eV": -5.0, "upper_mark_eV": -2.4}, "Sn 5s": {"electrons_per_atom": 1.2, "centre_eV": -8.38, "lower_mark_eV": -11.5, "upper_mark_eV": -3.8}, "Sn 5p": {"electrons_per_atom": 2.7, "centre_eV": -4.11, "lower_mark_eV": null, "upper_mark_eV": -1.4}, "Si 3p": {"electrons_per_atom": 2.9, "centre_eV": -3.78, "lower_mark_eV": null, "upper_mark_eV": -1.4}, "As 4s": {"electrons_per_atom": 1.6, "centre_eV": -12.32, "lower_mark_eV": -13.1, "upper_mark_eV": -8.2}, "As 4p": {"electrons_per_atom": 4.0, "centre_eV": -4.37, "lower_mark_eV": -6.6, "upper_mark_eV": -1.6}}, "states_at_the_fermi_level_per_eV_per_atom": 0.14, "mean_states_per_eV_per_atom_in_ranges_from_the_fermi_level": {"−1.5 to 0 eV": 0.26, "−0.3 to 0 eV": 0.11, "0 to 0.3 eV": 0.17, "0 to 1.5 eV": 0.39}, "shares_at_the_fermi_level_percent": {"Zr 4d": 51, "As 4p": 14, "Si 3p": 9, "Sn 5p": 8, "Cu 3d": 6, "Sn 5s": 1, "the rest": 9}, "states_at_the_fermi_level_per_eV_per_atom_of_its_element": {"Zr 4d": 0.28, "Cu 3d": 0.032, "Sn 5s": 0.015, "Sn 5p": 0.093, "Si 3p": 0.1, "As 4s": 0.002, "As 4p": 0.077}}, "structure": {"cell": {"a": 3.773, "c": 9.708}, "sites": [["Zr", "2g", 0, 0.5, 0.2657], ["Cu", "1a", 0, 0, 0], ["Cu", "1b", 0.5, 0.5, 0], ["Sn", "1c", 0.5, 0.5, 0.5], ["Si", "1d", 0, 0, 0.5], ["As", "2g", 0, 0.5, 0.8294]], "relaxed_in": "r²SCAN", "starting_structure": "a calculated one from the Open Quantum Materials Database"}, "ground_state": {"method": "r²SCAN", "program": "our DFT code", "energy_above_hull_meV_per_atom": 111, "magnetic_order": "none"}, "notes_on_the_results": {"notes": ["Part of Sn 5p lies far down, among the s bands, which pull its lower mark down to −9.5 eV, so that isn't given as a value.", "Part of Si 3p lies far down, among the s bands, which pull its lower mark down to −8.6 eV, so that isn't given as a value.", "Within 1.5 eV of the Fermi level the density of states, per eV and atom and averaged over about 0.1 eV, is highest (0.53) at the lower end of that range. Within 1.5 eV of the Fermi level it is lowest (0.10) at −0.10 eV."]}, "run_times": {"this_property": ["Our DFT code, r²SCAN single point with density of states (8 atoms, 400 k-points, 2,023-point k-mesh for the density of states): 30 s on 16 vCPUs (Intel Xeon)."]}}